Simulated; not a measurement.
{"formula": "NaSrB12", "space_group": "Fm-3m", "property": "electric field gradients and quadrupole couplings", "method": {"name": "r²SCAN", "program": "dft", "known_error": "In our tests on 74 crystals, 83 quadrupole couplings of various elements lay typically 10% from the measured ones, and within 25% four times in five, though small ones can be far off."}, "notes": ["The gradients are for atoms at rest. Vzz is the tensor's principal value of largest size. A coupling is the size of eQVzz/h, for the isotope's tabulated quadrupole moment Q (Stone, IAEA, INDC(NDS)-0833, 2021)."], "structure": {"cell": {"a": 8.336}, "sites": [["Na", "4a", 0, 0, 0], ["Sr", "4b", 0.5, 0.5, 0.5], ["B", "48g", 0.1001, 0.25, 0.25]], "relaxed_in": "r²SCAN", "starting_structure": "a calculated one from the Alexandria database"}, "values": {"sites": {"Na": {"Vzz_1e21_V_per_m2": 0.0}, "Sr": {"Vzz_1e21_V_per_m2": 0.0}, "B": {"Vzz_1e21_V_per_m2": -1.53, "asymmetry": 0.06, "Vzz_axis": "along ⟨100⟩ (towards a neighbouring B)", "isotope": "11B", "quadrupole_coupling_size_MHz": 1.5, "highest_NQR_line_MHz": 0.752}}}, "ground_state": {"method": "r²SCAN", "program": "dft", "energy_above_hull_meV_per_atom": 6, "magnetic_order": "none"}, "notes_on_the_results": {"notes": ["Among the atoms of B, Vzz lies along 3 different directions.", "By Löwdin's projections, B's p orbital along the axis of Vzz holds 0.94 electrons, and the two across it 0.75 each on average. These counts move charge from anions to cations, so they compare only between sites with like neighbours, and to about 0.03 electron. In our tests an imbalance of under 0.2 electron followed the gradient poorly.", "The remaining notes are on the crystal's structure and ground state.", "The ground state's Fermi level lies about 0.9 eV below a gap of about 0.5 eV, with 1 hole between them for every 14 atoms."]}, "run_times": {"this_property": ["r²SCAN single point with electric field gradients, 2 runs (14 atoms): 3 s (9×9×9 k-mesh) and 4 s (11×11×11 k-mesh) on 4 vCPUs (AMD EPYC).", "r²SCAN single point (14 atoms, 9×9×9 k-mesh): 3 s on 4 vCPUs (AMD EPYC).", "Together these used 40 vCPU-seconds."]}}